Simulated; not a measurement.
{"formula": "CsFe2PuCl8", "space_group": "C2", "property": "effective masses", "method": {"name": "r²SCAN+U+rVV10 without spin–orbit coupling or phonons, as the bare bands' conductivity masses, averaged over each edge's carriers at 300 K", "program": "The DFT code and BoltzTraP2 26.3.1"}, "notes": ["A carrier's mass is the harmonic mean over directions.", "The distance to the next band is the least at one k-point, among the states within 0.1 eV of the edge.", "A density-of-states mass is that of one band with both spins which would hold as many carriers.", "The moments are held in their order, which a real crystal may have lost at 300 K. Another order, even of nearly the same energy, can halve or double a heavy mass.", "Values are capped at 50 mₑ. A heavier mass is only rough, and the interpolation's noise can make it far too light.", "These masses can depend strongly on the U, and with the same U two codes differed by a quarter in one of our tests. Real carriers in such a crystal may hop as small polarons, which are left out.", "In reality an actinide's 5f bands are much changed by spin–orbit coupling and by correlation, which are left out, so the figures for any edge that is made of them are only a rough guide.", "Coordinates of k are in the reciprocal axes of the conventional cell.", "The remaining notes are on the crystal's structure and ground state.", "A partly filled 5f shell has several states in r²SCAN, and a calculation can end in one that is up to 0.1 eV per atom above the lowest, with another gap and another ranking of the magnetic orders.", "r²SCAN puts the filled 5f levels of plutonium too high and the empty ones too low, so the real gap may be much wider than r²SCAN's, as it was by 1.5 to 2 eV in our tests of three dioxides.", "With spin–orbit coupling a gap in r²SCAN+U+rVV10 is usually too narrow, so it needn't be nearer the real one than the gap without.", "r²SCAN+U+rVV10 can choose the wrong magnetic order, or give one to a crystal that really has none.", "With a U, an order of the d orbitals can distort a crystal far more than it really does."], "caution": "Some of these results are doubtful; see the notes after them.", "values": {"electron_mass_mₑ": 33, "electron_masses_by_direction_mₑ": {"along b": 14, "along a": "over 50", "normal to the ab plane": "over 50"}, "electron_density_of_states_mass_mₑ": 13, "effective_density_of_conduction_states_at_300_K_per_cm3": 1.2e+21, "conduction_bottom_at": "zone-boundary point k = (0.5, 0.5, −0.5)", "distance_to_the_next_conduction_band_of_its_spin_eV": 0.01, "distance_to_the_conduction_bottom_of_the_other_spin_eV": 1.66, "hole_mass_mₑ": "over 50", "hole_masses_by_direction_mₑ": {"along b": "over 50", "along a": "over 50", "normal to the ab plane": "over 50"}, "hole_density_of_states_mass_mₑ": 22, "effective_density_of_valence_states_at_300_K_per_cm3": 2.5e+21, "valence_top_at": "zone-boundary point k = (0.5, 0.5, 0)", "distance_to_the_next_valence_band_of_its_spin_eV": 0.11, "distance_to_the_valence_top_of_the_other_spin_eV": 1.38}, "structure": {"cell": {"a": 10.172, "b": 7.199, "c": 10.081, "beta": 99.58}, "sites": [["Cs", "2a", 0, 0, 0], ["Fe", "4c", 0.1111, 0.4896, 0.2769], ["Pu", "2b", 0, 0.9929, 0.5], ["Cl", "4c", 0.0328, 0.7451, 0.7099], ["Cl", "4c", 0.0408, 0.2396, 0.709], ["Cl", "4c", 0.1752, 0.4694, 0.0767], ["Cl", "4c", 0.2324, 0.4877, 0.4958]], "relaxed_in": "r²SCAN+U+rVV10 (U = 2.5 eV on Fe)", "starting_structure": "a calculated one from the Alexandria database"}, "ground_state": {"method": "r²SCAN+U+rVV10", "program": "dft", "energy_above_hull_meV_per_atom": 108, "magnetic_order": "ferrimagnetic", "kind_of_order_is_decided_in_this_method": false}, "notes_on_the_results": {"notes": ["Electrons, whose edge lies at the zone-boundary point k = (0.5, 0.5, −0.5): 13.6 mₑ along b, 63 along a and 1500 normal to the ab plane, with a harmonic mean of 33.4. Their density-of-states mass, that of one band with both spins which would hold as many carriers as all their valleys do, is 13.2 mₑ. At the edge's own wavevector, the next band of its spin lies 0.10 eV higher. Among the states within 0.1 eV of the edge, that vertical distance falls to about 0.01 eV. The other spin's edge lies about 1.66 eV higher.", "The valence band comes within 0.02 eV of its top at the zone-boundary point k = (0.5, 0.5, −0.5) too.", "Holes, whose edge lies at the zone-boundary point k = (0.5, 0.5, 0): 1700 mₑ along b, 16000 along a and over 100000 normal to the ab plane, with a harmonic mean of 4600. Their band comes within 0.02 eV of that edge at the zone-boundary point k = (0.5, 0.5, −0.5), where the gap counts as direct. Their density-of-states mass, that of one band with both spins which would hold as many carriers as all their valleys do, is 21.7 mₑ. At the edge's own wavevector, the next band of its spin lies 0.11 eV lower. Among the states within 0.1 eV of the edge, that vertical distance is no smaller. The other spin's edge lies about 1.38 eV lower.", "The gap of these bands, 1.13 eV, is well under HSE06's, 2.97, so their edges may be other states than the real ones, or have other shapes.", "The remaining notes are on the crystal's structure and ground state.", "The crystal's relaxation began in space group C2/m with 12 atoms in the primitive cell, and didn't keep that symmetry.", "The ground state's moments on plutonium are the spins alone, without the orbital moments that spin–orbit coupling brings. The real moments on plutonium, and their order, may be quite different, or they may vanish.", "The magnetic order is undecided, since the lowest states are too close to rank with confidence."], "on_the_method": {"known_error": "We have no test on magnets or on bands as narrow as its electrons' and holes', whose masses depend strongly on the functional and the U, and whose real carriers often hop as small polarons."}}, "run_times": {"this_property": ["r²SCAN+U+rVV10 single point with band energies, 4 runs (12 atoms, 120 k-points, spin-polarised): from 2.2 min (bands at 50 k-points) to 11 min (bands at 320 k-points) on 16 vCPUs (Intel Xeon), summing to 23 min.", "BoltzTraP2, band interpolation and Boltzmann transport (12 atoms, 5 bands, 50 irreducible k-points): 3 s on 4 vCPUs (AMD EPYC).", "Together these used 6.0 vCPU-hours."]}}